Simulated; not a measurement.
{"formula": "Sr2Cr2O5N", "space_group": "P4/mmm", "property": "electric field gradients and quadrupole couplings", "method": {"name": "r²SCAN+U (U = 1 eV on Cr)", "program": "dft", "known_error": "In our tests on 74 crystals, none a known magnet or with a U, 83 quadrupole couplings lay typically 10% from the measured ones, but small ones can be far off, and in four salts with nearly degenerate d orbitals Fe's Mössbauer splittings were mostly 1.6 to 3 times too large."}, "notes": ["The gradients are for atoms at rest. Vzz is the tensor's principal value of largest size. A coupling is the size of eQVzz/h, for the isotope's tabulated quadrupole moment Q (Stone, IAEA, INDC(NDS)-0833, 2021). A site's number counts its element's sites in the structure's order.", "The remaining notes are on the crystal's structure and ground state.", "r²SCAN+U can choose the wrong magnetic order, or give one to a crystal that really has none."], "caution": "Some of these results are doubtful; see the notes after them.", "structure": {"cell": {"a": 3.872, "c": 7.47}, "sites": [["Sr", "1a", 0, 0, 0], ["Sr", "1b", 0, 0, 0.5], ["Cr", "2h", 0.5, 0.5, 0.2591], ["O", "1c", 0.5, 0.5, 0], ["O", "4i", 0, 0.5, 0.2525], ["N", "1d", 0.5, 0.5, 0.5]], "relaxed_in": "r²SCAN+U (U = 1 eV on Cr)", "starting_structure": "a calculated one from the Open Quantum Materials Database"}, "values": {"sites": {"Sr1": {"Vzz_1e21_V_per_m2": -1.8, "asymmetry": 0.14, "isotope": "87Sr", "quadrupole_coupling_size_MHz": 13.3, "highest_NQR_line_MHz": 2.21}, "Sr2": {"Vzz_1e21_V_per_m2": 2.39, "asymmetry": 0.91, "isotope": "87Sr", "quadrupole_coupling_size_MHz": 17.6, "highest_NQR_line_MHz": 2.73}, "Cr": {"Vzz_1e21_V_per_m2": -5.1, "asymmetry": 0.27, "isotope": "53Cr", "quadrupole_coupling_size_MHz": 18.5, "highest_NQR_line_MHz": 9.36}, "O1": {"Vzz_1e21_V_per_m2": 5.55, "asymmetry": 0.16, "isotope": "17O", "quadrupole_coupling_size_MHz": 3.44, "highest_NQR_line_MHz": 1.03}, "O2": {"Vzz_1e21_V_per_m2": 9.38, "asymmetry": 0.19, "isotope": "17O", "quadrupole_coupling_size_MHz": 5.81, "highest_NQR_line_MHz": 1.73}, "N": {"Vzz_1e21_V_per_m2": -4.52, "asymmetry": 0.3, "Vzz_axis": "along c (towards a neighbouring Cr)", "isotope": "14N", "quadrupole_coupling_size_MHz": 2.23, "highest_NQR_line_MHz": 1.84}}}, "ground_state": {"method": "r²SCAN+U", "program": "dft", "energy_above_hull_meV_per_atom": 252, "magnetic_order": "antiferromagnetic", "kind_of_order_is_decided_in_this_method": false}, "notes_on_the_results": {"notes": ["By Löwdin's projections, N's p orbital along the axis of Vzz holds 1.41 electrons, and the two across it 1.20 each on average. These counts move charge from anions to cations, so they compare only between sites with like neighbours, and to about 0.03 electron. In our tests such counts followed large changes of a gradient, but not always those of about 10%.", "At Sr1, Sr2, Cr, O1 and O2, a coarser mesh of k-points may change the gradient by up to a quarter, or by 0.04 × 10²¹ V/m² where it is small.", "The gradients are those of the magnetic state, whose order, uneven filling of the orbitals or slight distortion can give a site a gradient or an asymmetry that the structure's symmetry forbids. Where it makes a site's atoms differ, the largest is given. Vzz runs from +6.52 to +9.38 at O2. An NQR line leaves out the hyperfine field of that order, which would split it.", "Where the asymmetry is near 1, Vzz's sign and axis say little.", "The remaining notes are on the crystal's structure and ground state.", "The magnetic order is undecided, since the states that were compared may fill their orbitals differently.", "In its magnetic order, a distortion strains the crystal by up to 1.3%, which is averaged out in the structure that is given.", "The electrons with a U may settle in several states, and this is the lowest that a search found in this cell.", "The crystal comes out as a metal with its U, which suits insulators: a U favours moments, and an order of charges or orbitals that would open a gap can be missed."]}, "run_times": {"this_property": ["r²SCAN+U single point with electric field gradients, 2 runs (20 atoms, spin-polarised): 38 s (400 k-points) and 80 s (864 k-points) on 16 vCPUs (Intel Xeon).", "r²SCAN+U single point (20 atoms, 400 k-points, spin-polarised): 74 s on 16 vCPUs (Intel Xeon).", "Together these used 51 vCPU-minutes."]}}